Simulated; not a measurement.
{"formula": "V2MoGe6", "space_group": "C222", "property": "magnetic moments under pressure", "method": {"name": "r²SCAN, from cells of slightly less and more volume with the shape and atoms relaxed, at 0 K", "program": "dft", "known_error": "In our tests of r²SCAN on three strongly magnetic metals, the net moment's fall with pressure was within 12% of the measured one in two of them, but three times too small in YFe₂, and in 29 crystals whose d ln m/d ln V was 1 or more, another meta-GGA found no magnetic order in half, and typically differed by a factor of two in the rest."}, "notes": ["The remaining notes are on the crystal's structure and ground state.", "r²SCAN can give a metal moments that are too large, or that the real one lacks, and can choose the wrong order."], "caution": "The crystal's structure or ground state is in some doubt; see the notes after the results.", "structure": {"cell": {"a": 4.815, "b": 8.317, "c": 6.621}, "sites": [["V", "4k", 0.25, 0.25, 0.6675], ["Mo", "2a", 0, 0, 0], ["Ge", "4g", 0, 0.3325, 0], ["Ge", "8l", 0.2447, 0.4164, 0.3359]], "relaxed_in": "r²SCAN", "starting_structure": "a calculated one from the Alexandria database"}, "values": {"log_moment_slope_with_log_volume": 4.76, "hydrostatic_bulk_modulus_GPa": 144}, "ground_state": {"method": "r²SCAN", "program": "dft", "energy_above_hull_meV_per_atom": 88, "magnetic_order": "antiferromagnetic", "kind_of_order_is_decided_in_this_method": false}, "notes_on_the_results": {"notes": ["With 2% less and more volume (steps of 0.02 in ln V), and the shape and atoms relaxed, in the same magnetic order, the pressure changes by +3.03 and −2.74 GPa, which is a bulk modulus of 144 GPa. Each 1% of volume changes a by 0.38%, b by 0.36% and c by 0.26%.", "The integral of the spin density's size, which is 0.24 μB per atom, changes by −9.60% when squeezed and by +9.44% when stretched, so d ln m/d ln V is 4.76.", "The remaining notes are on the crystal's structure and ground state.", "The magnetic order is undecided, since the lowest states are too close to rank with confidence."]}, "run_times": {"this_property": ["r²SCAN relaxation in a fixed cell, 6 runs (18 atoms, 350 k-points, spin-polarised): from 1.8 min (1 step) to 3.8 min (3 steps) on 16 vCPUs (Intel Xeon), summing to 16 min."]}}